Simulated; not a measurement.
{"formula": "La3Rh4Sn4", "space_group": "I-43m", "property": "electric field gradients and quadrupole couplings", "method": {"name": "r²SCAN", "program": "dft", "known_error": "In our tests on 74 crystals, none a known magnet or with a U, 83 quadrupole couplings lay typically 10% from the measured ones, but small ones can be far off, and in four salts with nearly degenerate d orbitals Fe's Mössbauer splittings were mostly 1.6 to 3 times too large."}, "notes": ["The gradients are for atoms at rest. Vzz is the tensor's principal value of largest size. A coupling is the size of eQVzz/h, for the isotope's tabulated quadrupole moment Q (Stone, IAEA, INDC(NDS)-0833, 2021).", "Spin–orbit coupling is left out, which can move the gradients at and beside Sn. In our tests it moved some heavy elements' by next to nothing, and Bi's in Bi₂Se₃ by over half.", "The gradients are those of the magnetic state, whose order, uneven filling of the orbitals or slight distortion can give a site a gradient or an asymmetry that the structure's symmetry forbids. Where it makes a site's atoms differ, the largest is given. An NQR line leaves out the hyperfine field of that order, which would split it."], "caution": "Some of these results are doubtful; see the notes after them.", "structure": {"cell": {"a": 8.053}, "sites": [["La", "6b", 0, 0.5, 0.5], ["Rh", "8c", 0.1245, 0.1245, 0.1245], ["Sn", "8c", 0.3059, 0.3059, 0.3059]], "relaxed_in": "r²SCAN", "starting_structure": "a guess, made by putting other elements into a structure that a learned potential had relaxed, and scaling its cell"}, "values": {"sites": {"La": {"Vzz_1e21_V_per_m2": -24.4, "asymmetry": 0.0, "Vzz_axis": "along ⟨100⟩", "isotope": "139La", "quadrupole_coupling_size_MHz": 121, "highest_NQR_line_MHz": 26.0}, "Rh": {"Vzz_1e21_V_per_m2": -1.71, "asymmetry": 0.0}, "Sn": {"Vzz_1e21_V_per_m2": -20.5, "asymmetry": 0.0}}}, "ground_state": {"method": "r²SCAN", "program": "dft", "energy_above_hull_meV_per_atom": 119, "magnetic_order": "ferromagnetic"}, "notes_on_the_results": {"notes": ["Among the atoms of La, Vzz lies along 3 different directions.", "At Rh and Sn, a coarser mesh of k-points may change the gradient by up to a quarter, or by 0.04 × 10²¹ V/m² where it is small.", "The remaining notes are on the crystal's structure and ground state.", "Another structure of this formula, one from Alexandria in space group Immm, lies 75 meV per atom below the crystal.", "DFT often gives a metal weak moments that the real one lacks, so this one's may not be real."]}, "run_times": {"this_property": ["r²SCAN single point with electric field gradients (11 atoms, 9×9×9 k-mesh, spin-polarised): 30 s on 16 vCPUs (AMD EPYC).", "r²SCAN single point with electric field gradients (11 atoms, 7×7×7 k-mesh, spin-polarised): 1.8 min on 4 vCPUs (Intel Xeon).", "Together these used 15 vCPU-minutes."]}}